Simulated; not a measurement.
{"formula": "Ca2ZnIn3", "space_group": "Cm", "property": "optical response and colour of a metal", "method": {"name": "r²SCAN", "program": "dft", "known_error": "In our tests on 21 metals, its reflectance near 633 nm missed the measured one by 4 percentage points in the median, but by 19 to 28 in copper, TiN and AuAl₂, and in an earlier test by 38 in VN."}, "notes": ["The spectrum is that of independent particles, without local fields or spin–orbit coupling. The free electrons' damping isn't calculated, but taken as 0.1 eV. The transitions between bands are smeared by 0.1 eV, and their lifetimes, which would smooth peaks and dips, are left out.", "A reflectance is a flat surface's at normal incidence, and the colour is that of its mirror reflection in daylight. They and ε are means over polarisations. The film is free-standing and has that mean ε, and the sunlight is AM1.5G. The sphere is far smaller than the wavelength, and a value for a range is a mean over photon energy.", "The lowest plasmon is taken as the first energy at which ε₁ rises through zero with an ε₂ under 2, or under 5 if that zero is sharp. The strongest peak of energy loss can lie far higher. Over 8 eV ε₁ often grazes zero, so the plasmon can be many eV wide, and another zero could have counted. Its energy hasn't been tested against measurement."], "values": {"unscreened_plasma_energy_of_free_electrons_eV": 3.74, "least_unscreened_plasma_energy_over_polarisations_eV": 3.56, "polarisation_of_plasmon_and_onset": "in the direction in which the crystal conducts best", "lowest_plasmon_eV": 11.55, "interband_onset_eV": null, "reflectance_percent": {"450 nm": 61, "550 nm": 61, "633 nm": 60, "650 nm": 59}, "permittivity_at_633_nm": {"ε1": 0.55, "ε2": 30}, "interband_ε2": {"0.5 eV": 24, "0.75 eV": 33, "1 eV": 25, "1.25 eV": 22, "1.5 eV": 25, "2 eV": 29, "3 eV": 15, "5 eV": 4.4}, "colour_CIELAB": {"L*": 82, "a*": 0, "b*": 0, "C*": 1}, "sunlight_absorbed_by_an_opaque_piece_percent": 42, "daylight_through_a_10_nm_film_percent": 17, "width_of_hyperbolic_range_eV": 0.0, "absorption_of_a_small_sphere_in_water_um2_per_um3": {"400 to 700 nm": 13, "700 to 1350 nm": 4.7}, "mean_interband_ε2_from_800_to_2500_nm": 26}, "structure": {"cell": {"a": 11.277, "b": 4.798, "c": 7.682, "beta": 132.73}, "sites": [["Ca", "2a", 0, 0, 0], ["Ca", "2a", 0.08, 0, 0.5789], ["Zn", "2a", 0.3692, 0, 0.5585], ["In", "2a", 0.3772, 0, 0.188], ["In", "2a", 0.685, 0, 0.9716], ["In", "2a", 0.7129, 0, 0.4104]], "relaxed_in": "r²SCAN", "starting_structure": "a calculated one, made by putting other elements into a structure from the Materials Project or the Crystallography Open Database and relaxing it with the learned potential PET-OMat"}, "ground_state": {"method": "r²SCAN", "program": "dft", "energy_above_hull_meV_per_atom": 22, "magnetic_order": "none"}, "notes_on_the_results": {"notes": ["The free electrons' plasma energy is 3.74 eV (4.0 along b, 3.6 at 12° from a and 3.6 at 55° from c). The plasmon is given for light polarised in the direction in which the crystal conducts best. That polarisation's ε₁ first rises through zero at 1.11 eV, but with an ε₂ of 20 that is too damped to count as a plasmon. The lowest zero that is sharp, or has little loss, is the plasmon at 11.55 eV.", "Up to 8 eV, the mean ε₂ of the transitions between bands has local peaks of 33 at 0.8 eV and 30 at 1.9 eV. For light polarised in the direction in which the crystal conducts best, the ε₂ of the transitions between bands is already over 1 at 0.3 eV, the lowest energy that is looked at, so no onset is given. A clear window, in which it stays under 1 just above the plasmon, is looked for only where the plasmon lies under 5 eV.", "At 633 nm, by axis, ε is −1.2 + 25i at 10° from c, 0.50 + 36i at 33° from a and 2.4 + 28i along b. Depending on the polarisation, the reflectance runs from 58 to 63%, a contrast of 5 points.", "The absorption of a small sphere of it in water has no strong, clear peak between 0.5 and 5 eV, but rises to 119 μm² per μm³ by 5 eV. The sphere's plasmon needs ε₁ near −3.5 and a small ε₂.", "From 0.55 eV to 1.11 eV, ε₁ is negative for one polarisation and positive for another, and that is the widest of several such stretches. But to count as hyperbolic it has to be larger in size than ε₂ in both, and no such range is 0.05 eV wide. Within that stretch it comes nearest at 0.62 eV, where ε is −9.9 + 34i along b and 7.9 + 28i at 20° from c."]}, "run_times": {"this_property": ["r²SCAN single point with independent-particle optics (6 atoms, 384 k-points, 96-point k-mesh for the optics, 89 bands, k·p interpolation between the k-points): 85 s on 4 vCPUs (AMD EPYC)."]}}